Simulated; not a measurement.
{"subject": "Diffusion of Ta along the Σ9 (221)[1-10] symmetric tilt boundary of Ir (fcc)", "series": ["Solutes and the host's own atoms diffusing along the Σ9 (221)[1-10] symmetric tilt boundary of Ir (fcc), in which the moving element changes", "Diffusion of Ta along grain boundaries of Ir (fcc), in which the boundary changes", "Diffusion of Ta along the Σ9 (221)[1-10] symmetric tilt boundary of metals, in which the host changes"], "method": "Plane-wave PAW r²SCAN, at a cutoff of 570 eV, with no spin–orbit coupling, zero-point energy, tunnelling or entropy. The periodic cell has 152 sites and one defect, 9.8 Å from its images. Its size is fixed, as are the atoms at its second boundary, 12.5 Å away. The perfect crystal's cell has 108 sites, and meshes that are about as dense. A learned potential proposed the defect's forms and the hops between them, some of several atoms at once, within about 4.5 Å of the boundary. An optimiser of ours then relaxed on r²SCAN's forces the forms that might be lowest, and the forms and saddles of the lowest routes, aiming at 0.03 eV/Å, on 4 k-points and with a Gaussian smearing of 0.25 eV. Those runs had no spin. It passed by those of the host's hops that the potential, corrected by the case's DFT results, put about 0.3 eV or more under their route's top. Hops in which atoms pass from site to site in a ring round the cell were left out. Each relaxed hop was traced from end to end, in steps that move no atom by more than about 1 Å, so a short one may have no points but its ends and its top. No frequencies were calculated. Each energy is a single point on 28 k-points, with a search for lower electronic states, extrapolated from a smearing of 0.15 eV. There the program solves a few k-points and interpolates to the rest, and the search's trials take a coarser mesh. The other methods are such single points on r²SCAN's deciding structures, on 28 k-points, scaled to their own volume of Ir: PBEsol (330 eV, lengths × 0.9959) and RPBE (330 eV, lengths × 1.011). Lengths, charges and moments are r²SCAN's. A route is a chain of hops that carries Ta on without end, at least partly along the named direction, and its migration barrier is its highest point over that defect's lowest form. A guest and its vacancy or extra atom travel together, within about half the cell's width, so routes on which they part are left out. Each activation energy counts from the lowest state in its own cell, so where the boundary binds the mover it can have a higher one than the crystal and still carry more. An activation energy adds the cost of forming that defect from the lowest state of Ta in the same cell, with the host's atoms taken from or given to the perfect crystal.", "known_errors": "In random cases without a gap, a second search, twice as hard and on another potential, changed the easiest direction's value by 0.03 eV on average (2% of the mean value), and by over 0.1 eV in 4 of 32, and the other direction's by 0.02 eV on average (1% of the mean value), and by over 0.1 eV in 3 of 32. In tests, mostly of metals' grain boundaries, a new search in a cell of about twice the area changed the easiest direction's value by 0.15 eV on average (8% of the mean value), and by over 0.1 eV in 7 of 12, and the other direction's by 0.13 eV on average (6% of the mean value), and by over 0.1 eV in 3 of 11. One ordered boundary or interface at 0 K isn't a real one, which is more disordered and has many routes.", "lab_check": "This sort missed its lab check, of activation energies in metals. Differences between guests in one metal were off by 0.41 eV, or 148% of their measured size. Differences between metals' self-diffusion were off by 0.50 eV, or 54% of their measured size. Most guests' measurements are of the triple product, which includes segregation, and were compared with the route's top over the guest in the perfect crystal. The median of three of our higher-energy boundaries stood for a polycrystal. Each was taken in its easiest direction, though a real polycrystal needs the harder ones too.", "clean_boundary": {"method": "r²SCAN", "crystal": "fcc", "sigma": 9, "disorientation_deg": 38.94, "energy_J_m2": 1.286, "excess_volume_A": 0.3, "work_of_separation_J_m2": 4.45, "roomiest_hole_radius_A": 2.12, "roomiest_hole_radius_in_the_bulk_A": 1.92, "repeat_in_coincidence_cells": 1, "found_by": "A search of 1,811 trials on interatomic potentials, ranked by the learned PET-MAD, varied the grains' slide, the boundary's number of atoms and its repeat, at the crystal's composition. r²SCAN relaxed the lowest candidates, and this is the lowest of those that ended soundly, or the simplest that ties with it."}, "in_the_perfect_crystal": [{"defect": "Ta on a site", "searched": {"PET-MAD": {"starts": 5, "forms": 1}, "r²SCAN": {"forms": 1}}, "forms": [{"form": "A", "Ta": {"neighbours_A": {"Ir": [2.72, 2.72, 2.72, 2.72, 2.72, 2.72, 2.72, 2.72, 2.72, 2.72, 2.72, 2.72]}, "next_atom_beyond_those_A": 3.84, "Voronoi_volume_A3": 14.2, "from_the_nearest_Ir_site_A": 0.0, "Bader_charge_e": 1.77}, "over_the_lowest_form_eV": {"r²SCAN": 0.0}}], "lowest_form_over_the_lowest_state_of_Ta_here_eV": {"r²SCAN": 0.0, "PBEsol": 0.0, "RPBE": 0.0}}, {"defect": "Ta in place of Ir, with one Ir vacancy", "searched": {"PET-MAD": {"starts": 20, "forms": 5, "paths": 15}, "r²SCAN": {"forms": 3, "paths": 2, "further_tops_looked_at": 2}}, "forms": [{"form": "A", "Ta": {"neighbours_A": {"Ir": [2.7, 2.7, 2.7, 2.7, 2.72, 2.72, 2.73, 2.74, 2.74, 2.74, 2.74, 2.78]}, "next_atom_beyond_those_A": 3.81, "Voronoi_volume_A3": 14.3, "from_the_nearest_Ir_site_A": 0.05, "Bader_charge_e": 1.78}, "emptiest_Ir_site_before_it_was_emptied": {"neighbours_A": {"Ir": [2.72, 2.72, 2.72, 2.72, 2.72, 2.72, 2.72, 2.72, 2.72, 2.72, 2.72, 2.72]}, "next_atom_beyond_those_A": 3.84, "Voronoi_volume_A3": 14.2}, "nearest_atom_to_that_site_now_A": 2.66, "Ta_to_that_A": 5.39, "over_the_lowest_form_eV": {"r²SCAN": 0.0}}, {"form": "B", "Ta": {"neighbours_A": {"Ir": [2.71, 2.71, 2.71, 2.72, 2.72, 2.72, 2.72, 2.72, 2.72, 2.72, 2.74, 2.74]}, "next_atom_beyond_those_A": 3.84, "Voronoi_volume_A3": 14.2, "from_the_nearest_Ir_site_A": 0.0, "Bader_charge_e": 1.76}, "emptiest_Ir_site_before_it_was_emptied": {"neighbours_A": {"Ir": [2.72, 2.72, 2.72, 2.72, 2.72, 2.72, 2.72, 2.72, 2.72, 2.72, 2.72, 2.72]}, "next_atom_beyond_those_A": 3.84, "Voronoi_volume_A3": 14.2}, "nearest_atom_to_that_site_now_A": 2.67, "Ta_to_that_A": 4.71, "over_the_lowest_form_eV": {"r²SCAN": 0.24}}, {"form": "C", "Ta": {"neighbours_A": {"Ir": [2.67, 2.67, 2.67, 2.67, 2.71, 2.71, 2.76, 2.76, 2.76, 2.76, 2.78]}, "next_atom_beyond_those_A": 3.74, "Voronoi_volume_A3": 15.4, "from_the_nearest_Ir_site_A": 0.09, "Bader_charge_e": 1.77}, "emptiest_Ir_site_before_it_was_emptied": {"neighbours_A": {"Ir": [2.72, 2.72, 2.72, 2.72, 2.72, 2.72, 2.72, 2.72, 2.72, 2.72, 2.72, 2.72]}, "next_atom_beyond_those_A": 3.84, "Voronoi_volume_A3": 14.2}, "nearest_atom_to_that_site_now_A": 2.63, "Ta_to_that_A": 2.63, "over_the_lowest_form_eV": {"r²SCAN": 0.24}}], "lowest_form_over_the_lowest_state_of_Ta_here_eV": {"r²SCAN": 1.54, "PBEsol": 1.79, "RPBE": 1.46}, "main_hops": [{"hop": 1, "between_forms": ["C", "C"], "atoms_that_move_A": [["Ta", 2.54]], "Ta_at_the_top": {"neighbours_A": {"Ir": [2.49, 2.49, 2.49, 2.49, 2.95, 2.95, 2.95, 2.95]}, "next_atom_beyond_those_A": 3.58, "Voronoi_volume_A3": 17.9, "Bader_charge_e": 1.77}, "top_over_its_two_ends_eV": {"r²SCAN": [2.39, 2.39]}, "top_over_the_lowest_form_eV": {"r²SCAN": 2.62}}, {"hop": 2, "between_forms": ["C", "B"], "atoms_that_move_A": [["Ir", 2.66]], "Ir_at_the_top": {"neighbours_A": {"Ir": [2.49, 2.49, 2.49, 2.5, 2.86, 2.91, 2.91, 2.96]}, "next_atom_beyond_those_A": 3.53, "Voronoi_volume_A3": 17.8, "Bader_charge_e": 0.06}, "top_over_its_two_ends_eV": {"r²SCAN": [2.6, 2.6]}, "top_over_the_lowest_form_eV": {"r²SCAN": 2.84}}], "lowest_route_in_any_direction": {"hops_in_a_repeat": 7, "repeat_A": 2.72, "highest_hop": 2, "migration_barrier_eV": {"r²SCAN": 2.84, "PBEsol": 2.95, "RPBE": 2.65}}}, {"defect": "Ta as an interstitial, or on a site beside an interstitial Ir atom", "not_calculated": "The learned potential put this defect's forms, and any routes that it found, over 1 eV above another's."}], "at_the_boundary": [{"defect": "Ta on a site", "searched": {"PET-MAD": {"starts": 23, "forms": 7}, "r²SCAN": {"forms": 2}}, "forms": [{"form": "A", "Ta": {"height_A": 3.59, "neighbours_A": {"Ir": [2.65, 2.7, 2.71, 2.72, 2.72, 2.72, 2.72, 2.72, 2.72, 2.78, 2.78, 2.79]}, "next_atom_beyond_those_A": 3.77, "Voronoi_volume_A3": 14.3, "from_the_nearest_Ir_site_A": 0.09, "Bader_charge_e": 1.79}, "over_the_lowest_form_eV": {"r²SCAN": 0.0}}], "lowest_form_over_the_lowest_state_of_Ta_here_eV": {"r²SCAN": 0.0, "PBEsol": 0.0, "RPBE": 0.0}}, {"defect": "Ta in place of Ir, with one Ir vacancy", "searched": {"PET-MAD": {"starts": 176, "forms": 177, "paths": 559}, "r²SCAN": {"forms": 15, "paths": 9, "further_tops_looked_at": 9}}, "forms": [{"form": "A", "Ta": {"height_A": 3.6, "neighbours_A": {"Ir": [2.65, 2.71, 2.71, 2.73, 2.73, 2.73, 2.73, 2.77, 2.77, 2.77, 2.78, 2.78]}, "next_atom_beyond_those_A": 3.77, "Voronoi_volume_A3": 14.5, "from_the_nearest_Ir_site_A": 0.08, "Bader_charge_e": 1.81}, "emptiest_Ir_site_before_it_was_emptied": {"height_A": 3.68, "neighbours_A": {"Ir": [2.68, 2.71, 2.71, 2.71, 2.71, 2.71, 2.72, 2.72, 2.72, 2.72, 2.76, 2.76]}, "next_atom_beyond_those_A": 3.82, "Voronoi_volume_A3": 14.2}, "nearest_atom_to_that_site_now_A": 2.62, "Ta_to_that_A": 5.44, "over_the_lowest_form_eV": {"r²SCAN": 0.0}}, {"form": "B", "Ta": {"height_A": 0.87, "neighbours_A": {"Ir": [2.6, 2.61, 2.62, 2.73, 2.76, 2.81, 2.82, 2.86, 2.91, 2.91, 3.02]}, "next_atom_beyond_those_A": 3.55, "Voronoi_volume_A3": 16.2, "from_the_nearest_Ir_site_A": 0.3, "Bader_charge_e": 1.78}, "emptiest_Ir_site_before_it_was_emptied": {"height_A": 1.17, "neighbours_A": {"Ir": [2.56, 2.64, 2.64, 2.68, 2.68, 2.68, 2.72, 2.72, 2.76, 2.76]}, "next_atom_beyond_those_A": 3.37, "Voronoi_volume_A3": 15.4}, "nearest_atom_to_that_site_now_A": 2.42, "Ta_to_that_A": 4.83, "over_the_lowest_form_eV": {"r²SCAN": 0.37}}, {"form": "C", "Ta": {"height_A": 0.99, "neighbours_A": {"Ir": [2.57, 2.57, 2.6, 2.7, 2.74, 2.77, 2.8, 2.89, 2.93, 3.11]}, "next_atom_beyond_those_A": 3.65, "Voronoi_volume_A3": 17.2, "from_the_nearest_Ir_site_A": 0.22, "Bader_charge_e": 1.75}, "emptiest_Ir_site_before_it_was_emptied": {"height_A": 1.17, "neighbours_A": {"Ir": [2.56, 2.64, 2.64, 2.68, 2.68, 2.68, 2.72, 2.72, 2.76, 2.76]}, "next_atom_beyond_those_A": 3.37, "Voronoi_volume_A3": 15.4}, "nearest_atom_to_that_site_now_A": 2.51, "Ta_to_that_A": 2.68, "over_the_lowest_form_eV": {"r²SCAN": 0.53}}, {"form": "D", "Ta": {"height_A": 0.77, "neighbours_A": {"Ir": [2.57, 2.58, 2.65, 2.75, 2.79, 2.86, 2.88, 3.01, 3.08, 3.09]}, "next_atom_beyond_those_A": 3.43, "Voronoi_volume_A3": 17.5, "from_the_nearest_Ir_site_A": 0.5, "Bader_charge_e": 1.77}, "emptiest_Ir_site_before_it_was_emptied": {"height_A": 0.55, "neighbours_A": {"Ir": [2.56, 2.64, 2.64, 2.65, 2.68, 2.68, 2.7, 2.7, 2.72, 2.72]}, "next_atom_beyond_those_A": 3.73, "Voronoi_volume_A3": 14.9}, "nearest_atom_to_that_site_now_A": 1.7, "Ta_to_that_A": 2.28, "host_atoms_well_off_their_sites": 1, "over_the_lowest_form_eV": {"r²SCAN": 1.09}}, {"form": "E", "Ta": {"height_A": 0.52, "neighbours_A": {"Ir": [2.62, 2.63, 2.63, 2.64, 2.66, 2.69, 2.71, 2.78, 2.82]}, "next_atom_beyond_those_A": 3.7, "Voronoi_volume_A3": 16.8, "from_the_nearest_Ir_site_A": 0.14, "Bader_charge_e": 1.71}, "emptiest_Ir_site_before_it_was_emptied": {"height_A": 1.17, "neighbours_A": {"Ir": [2.56, 2.64, 2.64, 2.68, 2.68, 2.68, 2.72, 2.72, 2.76, 2.76]}, "next_atom_beyond_those_A": 3.37, "Voronoi_volume_A3": 15.4}, "nearest_atom_to_that_site_now_A": 2.48, "Ta_to_that_A": 2.51, "over_the_lowest_form_eV": {"r²SCAN": 1.13}}, {"form": "F", "Ta": {"height_A": 1.0, "neighbours_A": {"Ir": [2.56, 2.57, 2.62, 2.72, 2.75, 2.76, 2.79, 2.85, 2.89, 2.89, 3.18]}, "next_atom_beyond_those_A": 3.6, "Voronoi_volume_A3": 15.9, "from_the_nearest_Ir_site_A": 0.18, "Bader_charge_e": 1.75}, "emptiest_Ir_site_before_it_was_emptied": {"height_A": 0.55, "neighbours_A": {"Ir": [2.56, 2.64, 2.64, 2.65, 2.68, 2.68, 2.7, 2.7, 2.72, 2.72]}, "next_atom_beyond_those_A": 3.73, "Voronoi_volume_A3": 14.9}, "nearest_atom_to_that_site_now_A": 1.74, "Ta_to_that_A": 3.67, "host_atoms_well_off_their_sites": 1, "over_the_lowest_form_eV": {"r²SCAN": 1.21}}, {"form": "G", "Ta": {"height_A": 0.54, "neighbours_A": {"Ir": [2.6, 2.61, 2.63, 2.65, 2.7, 2.74, 2.74, 2.82, 2.84]}, "next_atom_beyond_those_A": 3.23, "Voronoi_volume_A3": 16.4, "from_the_nearest_Ir_site_A": 0.21, "Bader_charge_e": 1.72}, "emptiest_Ir_site_before_it_was_emptied": {"height_A": 1.17, "neighbours_A": {"Ir": [2.56, 2.64, 2.64, 2.68, 2.68, 2.68, 2.72, 2.72, 2.76, 2.76]}, "next_atom_beyond_those_A": 3.37, "Voronoi_volume_A3": 15.4}, "nearest_atom_to_that_site_now_A": 1.58, "Ta_to_that_A": 2.44, "host_atoms_well_off_their_sites": 1, "over_the_lowest_form_eV": {"r²SCAN": 2.08}}], "lowest_form_over_the_lowest_state_of_Ta_here_eV": {"r²SCAN": 1.13, "PBEsol": 1.46, "RPBE": 1.12}, "main_hops": [{"hop": 1, "between_forms": ["C", "C"], "atoms_that_move_A": [["Ta", 2.63]], "Ta_at_the_top": {"height_A": 0.55, "neighbours_A": {"Ir": [2.46, 2.59, 2.6, 2.72, 2.74, 2.93, 3.1, 3.12]}, "next_atom_beyond_those_A": 3.32, "Voronoi_volume_A3": 18.9, "Bader_charge_e": 1.76}, "top_over_its_two_ends_eV": {"r²SCAN": [1.34, 1.34]}, "top_over_the_lowest_form_eV": {"r²SCAN": 1.86}}, {"hop": 2, "between_forms": ["F", "B"], "atoms_that_move_A": [["Ir", 2.51], ["Ir", 1.06]], "Ir_at_the_top": {"height_A": 0.31, "neighbours_A": {"Ir": [2.41, 2.51, 2.54, 2.64, 2.64, 2.69]}, "next_atom_beyond_those_A": 3.08, "Voronoi_volume_A3": 17.0, "Bader_charge_e": 0.02}, "top_over_its_two_ends_eV": {"r²SCAN": [0.67, 1.51]}, "top_over_the_lowest_form_eV": {"r²SCAN": 1.88}}, {"hop": 3, "between_forms": ["E", "D"], "atoms_that_move_A": [["Ta", 2.14], ["Ir", 1.05]], "Ta_at_the_top": {"height_A": 0.45, "neighbours_A": {"Ir": [2.52, 2.55, 2.59, 2.6, 2.63, 2.74, 2.98, 3.12]}, "next_atom_beyond_those_A": 3.31, "Voronoi_volume_A3": 17.6, "Bader_charge_e": 1.73}, "top_over_its_two_ends_eV": {"r²SCAN": [0.87, 0.92]}, "top_over_the_lowest_form_eV": {"r²SCAN": 2.0}}, {"hop": 4, "between_forms": ["one that isn't listed", "one that isn't listed"], "atoms_that_move_A": [["Ir", 2.7]], "Ir_at_the_top": {"height_A": 0.76, "neighbours_A": {"Ir": [2.46, 2.64, 2.66, 2.85, 2.99], "Ta": [2.49]}, "next_atom_beyond_those_A": 3.1, "Voronoi_volume_A3": 18.6, "Bader_charge_e": -0.15}, "top_over_the_lowest_form_eV": {"r²SCAN": 2.41}}, {"hop": 5, "between_forms": ["G", "E"], "atoms_that_move_A": [["Ir", 1.56]], "Ir_at_the_top": {"height_A": 0.67, "neighbours_A": {"Ir": [2.46, 2.48, 2.66, 2.69, 2.87, 2.92, 3.01]}, "next_atom_beyond_those_A": 3.09, "Voronoi_volume_A3": 18.5, "Bader_charge_e": 0.07}, "top_over_its_two_ends_eV": {"r²SCAN": [0.36, 1.31]}, "top_over_the_lowest_form_eV": {"r²SCAN": 2.44}}], "lowest_route_along_[1-10]": {"hops_in_a_repeat": 7, "repeat_A": {"[1-10]": 2.72, "[11-4]": 0.0}, "highest_hop": 2, "migration_barrier_eV": {"r²SCAN": 1.88, "PBEsol": 1.66, "RPBE": 1.66}}, "lowest_route_along_[11-4]": {"hops_in_a_repeat": 30, "repeat_A": {"[1-10]": 2.72, "[11-4]": 8.16}, "highest_hop": 5, "migration_barrier_eV": {"r²SCAN": 2.44, "PBEsol": 2.26, "RPBE": 2.17}}}, {"defect": "Ta as an interstitial, or on a site beside an interstitial Ir atom", "not_calculated": "The learned potential put this defect's forms, and any routes that it found, over 1 eV above another's."}], "result": {"in the perfect crystal": {"carried_in_r²SCAN_by": "Ta in place of Ir, with one Ir vacancy", "activation_energy_eV": {"r²SCAN": 4.38, "PBEsol": 4.73, "RPBE": 4.11}}, "along [1-10]": {"carried_in_r²SCAN_by": "Ta in place of Ir, with one Ir vacancy", "activation_energy_eV": {"r²SCAN": 3.02, "PBEsol": 3.12, "RPBE": 2.78}}, "along [11-4]": {"carried_in_r²SCAN_by": "Ta in place of Ir, with one Ir vacancy", "activation_energy_eV": {"r²SCAN": 3.57, "PBEsol": 3.72, "RPBE": 3.29}}, "segregation_energy_eV_negative_if_bound": {"r²SCAN": -0.26, "PBEsol": -0.26, "RPBE": -0.24}, "easiest_top_over_the_lowest_state_in_the_perfect_crystal_eV": {"r²SCAN": 2.75, "PBEsol": 2.86, "RPBE": 2.54}, "easiest_direction_less_the_perfect_crystal_eV": {"r²SCAN": -1.36, "PBEsol": -1.61, "RPBE": -1.33}, "agreement": "The methods agree on the sign. In r²SCAN, PBEsol and RPBE the activation energy is lower along the boundary. They span 0.28 eV, or 17% of the largest.", "with_the_segregation_energy_counted": {"about": "That difference plus the segregation energy is the change in the activation energy of the flux of Ta, while it's dilute and in equilibrium with the perfect crystal. A strongly bound one soon fills its sites, and then gains less.", "easiest_direction_less_the_perfect_crystal_eV": {"r²SCAN": -1.63, "PBEsol": -1.87, "RPBE": -1.57}, "agreement": "The methods agree on the sign. In r²SCAN, PBEsol and RPBE that flux has a lower activation energy along the boundary. They span 0.30 eV, or 16% of the largest."}, "log10_rates": {"about": "The common logarithm of (kT/h) exp(−E/kT), per second, with that activation energy as E. The prefactor is assumed, and entropies and correlation are left out, so it may be off by a few powers of ten.", "at_100_C": {"easiest direction": {"r²SCAN": -27.9, "PBEsol": -29.2, "RPBE": -24.7, "spread": 4.5}, "perfect crystal": {"r²SCAN": -46.3, "PBEsol": -51.0, "RPBE": -42.6, "spread": 8.4}}, "at_400_C": {"easiest direction": {"r²SCAN": -9.5, "PBEsol": -10.2, "RPBE": -7.7, "spread": 2.5}, "perfect crystal": {"r²SCAN": -19.6, "PBEsol": -22.3, "RPBE": -17.6, "spread": 4.7}}}}, "structures": {"of": "Ta in place of Ir, with one Ir vacancy, at the boundary, relaxed in r²SCAN", "cell_A": [[5.4376, 8.1564, 0.0], [-5.4376, 8.1564, 0.0], [0.0, 0.0, 24.9579]], "boundary_at_z_A": 12.48, "symbols": "Ir Ir Ir Ir Ir Ir Ir Ir Ir Ir Ir Ir Ir Ir Ir Ir Ir Ir Ir Ir Ir Ir Ir Ir Ir Ir Ir Ir Ir Ir Ir Ir Ir Ir Ir Ir Ir Ir Ir Ir Ir Ir Ir Ir Ir Ir Ir Ir Ir Ir Ir Ir Ir Ir Ir Ir Ir Ir Ir Ir Ir Ir Ir Ir Ir Ir Ir Ir Ir Ir Ir Ir Ir Ir Ir Ir Ir Ir Ir Ir Ir Ir Ir Ir Ir Ir Ir Ir Ir Ir Ir Ir Ir Ir Ir Ir Ir Ir Ir Ir Ir Ir Ir Ir Ir Ir Ir Ir Ir Ir Ir Ir Ir Ir Ir Ir Ir Ir Ir Ir Ir Ir Ir Ir Ir Ir Ir Ir Ir Ir Ir Ir Ir Ir Ir Ir Ir Ir Ir Ir Ir Ir Ir Ir Ir Ir Ir Ir Ir Ir Ta", "lowest_form_A": [[-0.68, 14.33, 0.55], [-2.04, 8.36, 1.16], [-0.68, 10.69, 1.72], [-2.04, 14.77, 23.24], [-0.68, 12.43, 23.79], [-2.04, 10.25, 24.41], [2.04, 6.18, 0.55], [0.68, 0.2, 1.16], [2.04, 2.53, 1.72], [0.68, 6.61, 23.24], [2.04, 4.28, 23.79], [0.68, 2.1, 24.41], [2.04, 14.33, 0.55], [0.68, 8.36, 1.16], [2.04, 10.69, 1.72], [0.68, 14.77, 23.24], [2.04, 12.43, 23.79], [0.68, 10.25, 24.41], [4.76, 14.33, 0.55], [3.4, 8.36, 1.16], [4.76, 10.69, 1.72], [3.4, 14.77, 23.24], [4.76, 12.43, 23.79], [3.4, 10.25, 24.41], [-2.04, 12.91, 2.4], [-0.67, 15.17, 3.06], [-2.04, 9.29, 3.66], [-0.68, 11.55, 4.31], [-2.04, 13.81, 4.98], [-0.68, 16.1, 5.61], [-2.04, 10.19, 6.24], [-0.68, 12.43, 6.89], [-2.04, 14.72, 7.5], [-0.68, 8.82, 8.17], [-0.68, 13.36, 9.41], [-2.04, 15.64, 10.06], [-0.68, 9.65, 10.77], [-2.04, 12.03, 11.34], [-0.68, 14.21, 11.93], [-2.04, 10.14, 13.02], [-0.68, 16.12, 13.63], [-2.04, 13.8, 14.2], [-0.68, 11.57, 14.87], [-2.04, 9.29, 15.52], [-0.68, 15.18, 16.15], [-2.04, 12.92, 16.78], [-0.68, 10.66, 17.45], [-2.04, 8.37, 18.08], [-0.68, 14.28, 18.71], [-2.04, 12.03, 19.35], [-0.68, 9.75, 19.98], [-2.04, 15.64, 20.65], [-0.68, 13.38, 21.28], [-2.04, 11.1, 21.9], [-0.68, 8.84, 22.55], [0.68, 4.75, 2.39], [2.03, 7.01, 3.06], [0.68, 1.14, 3.68], [2.04, 3.39, 4.31], [0.67, 5.66, 4.95], [2.04, 7.94, 5.6], [0.66, 2.04, 6.26], [2.04, 4.27, 6.89], [0.7, 6.53, 7.49], [2.04, 0.67, 8.17], [0.62, 2.92, 8.81], [2.04, 5.2, 9.41], [0.66, 7.47, 10.08], [2.04, 1.49, 10.77], [0.67, 3.87, 11.28], [2.03, 6.05, 11.93], [0.67, 2.0, 13.02], [2.04, 7.97, 13.63], [0.68, 5.64, 14.2], [2.04, 3.41, 14.87], [0.68, 1.14, 15.52], [2.04, 7.03, 16.15], [0.68, 4.77, 16.78], [2.04, 2.5, 17.45], [0.68, 0.21, 18.08], [2.04, 6.12, 18.71], [0.68, 3.88, 19.35], [2.04, 1.59, 19.98], [0.68, 7.48, 20.65], [2.04, 5.22, 21.28], [0.68, 2.95, 21.9], [2.04, 0.68, 22.55], [0.68, 12.91, 2.39], [2.04, 15.17, 3.05], [0.68, 9.3, 3.68], [2.04, 11.55, 4.31], [0.69, 13.82, 4.95], [2.04, 16.1, 5.61], [0.7, 10.19, 6.26], [2.04, 12.43, 6.89], [0.66, 14.69, 7.49], [2.05, 8.84, 8.18], [0.73, 11.07, 8.81], [2.05, 13.33, 9.4], [0.69, 15.63, 10.08], [2.05, 9.68, 10.74], [0.69, 12.03, 11.28], [2.04, 14.2, 11.92], [0.69, 10.16, 13.02], [2.04, 16.12, 13.63], [0.68, 13.79, 14.2], [2.04, 11.57, 14.88], [0.68, 9.3, 15.52], [2.04, 15.18, 16.15], [0.68, 12.92, 16.78], [2.04, 10.66, 17.45], [0.68, 8.37, 18.08], [2.04, 14.28, 18.71], [0.68, 12.03, 19.35], [2.04, 9.75, 19.98], [0.68, 15.64, 20.65], [2.04, 13.38, 21.28], [0.68, 11.1, 21.9], [2.04, 8.84, 22.55], [3.4, 12.91, 2.4], [4.76, 15.17, 3.05], [3.4, 9.3, 3.69], [4.76, 11.55, 4.31], [3.4, 13.81, 4.98], [4.76, 16.1, 5.61], [3.4, 10.2, 6.28], [4.76, 12.43, 6.89], [3.4, 14.69, 7.5], [4.74, 8.84, 8.18], [4.75, 13.33, 9.4], [3.4, 15.61, 10.07], [4.74, 9.68, 10.74], [3.4, 12.03, 11.25], [4.75, 14.2, 11.92], [3.4, 10.15, 12.99], [4.76, 16.12, 13.63], [3.4, 13.8, 14.2], [4.76, 11.57, 14.88], [3.4, 9.3, 15.51], [4.76, 15.18, 16.15], [3.4, 12.92, 16.78], [4.76, 10.66, 17.45], [3.4, 8.37, 18.07], [4.76, 14.28, 18.72], [3.4, 12.03, 19.35], [4.76, 9.75, 19.98], [3.4, 15.64, 20.65], [4.76, 13.38, 21.28], [3.4, 11.1, 21.9], [4.76, 8.84, 22.55], [-2.04, 11.06, 8.87]], "top_of_the_easiest_route_A": [[-0.68, 14.33, 0.55], [-2.04, 8.36, 1.16], [-0.68, 10.69, 1.72], [-2.04, 14.77, 23.24], [-0.68, 12.43, 23.79], [-2.04, 10.25, 24.41], [2.04, 6.18, 0.55], [0.68, 0.2, 1.16], [2.04, 2.53, 1.72], [0.68, 6.61, 23.24], [2.04, 4.28, 23.79], [0.68, 2.1, 24.41], [2.04, 14.33, 0.55], [0.68, 8.36, 1.16], [2.04, 10.69, 1.72], [0.68, 14.77, 23.24], [2.04, 12.43, 23.79], [0.68, 10.25, 24.41], [4.76, 14.33, 0.55], [3.4, 8.36, 1.16], [4.76, 10.69, 1.72], [3.4, 14.77, 23.24], [4.76, 12.43, 23.79], [3.4, 10.25, 24.41], [-2.03, 12.92, 2.41], [-0.67, 15.19, 3.06], [-2.03, 9.31, 3.69], [-0.67, 11.57, 4.31], [-2.03, 13.85, 4.98], [-0.68, 16.13, 5.63], [-2.03, 10.22, 6.23], [-0.66, 12.48, 6.88], [-2.02, 14.75, 7.53], [-0.66, 8.88, 8.19], [-2.01, 11.18, 8.83], [-0.67, 13.4, 9.46], [-2.02, 15.66, 10.12], [-0.64, 9.78, 10.73], [-0.65, 14.27, 11.94], [-2.11, 9.9, 12.99], [-0.83, 15.97, 13.8], [-2.05, 13.66, 14.13], [-0.71, 11.48, 14.81], [-2.08, 9.24, 15.52], [-0.68, 15.1, 16.2], [-2.07, 12.85, 16.75], [-0.71, 10.6, 17.44], [-2.07, 8.33, 18.07], [-0.7, 14.22, 18.72], [-2.06, 12.0, 19.35], [-0.69, 9.71, 19.97], [-2.05, 15.6, 20.65], [-0.69, 13.35, 21.28], [-2.04, 11.08, 21.9], [-0.68, 8.83, 22.54], [0.68, 4.76, 2.4], [2.05, 7.03, 3.06], [0.69, 1.16, 3.7], [2.05, 3.42, 4.31], [0.69, 5.69, 4.98], [2.05, 7.98, 5.6], [0.7, 2.07, 6.25], [2.06, 4.32, 6.89], [0.69, 6.61, 7.5], [2.07, 0.73, 8.19], [0.71, 3.02, 8.81], [2.06, 5.25, 9.44], [0.7, 7.48, 10.07], [2.06, 1.68, 10.67], [1.94, 6.03, 11.94], [0.63, 3.59, 12.38], [2.01, 7.92, 13.68], [0.65, 5.57, 14.21], [2.01, 3.31, 14.81], [0.67, 1.07, 15.47], [2.02, 6.96, 16.17], [0.67, 4.71, 16.79], [2.01, 2.44, 17.43], [0.67, 0.17, 18.07], [2.02, 6.08, 18.71], [0.67, 3.84, 19.35], [2.02, 1.56, 19.97], [0.67, 7.45, 20.65], [2.03, 5.2, 21.28], [0.68, 2.93, 21.9], [2.04, 0.67, 22.55], [0.68, 12.92, 2.41], [2.04, 15.19, 3.06], [0.69, 9.31, 3.68], [2.05, 11.57, 4.31], [0.69, 13.84, 4.98], [2.05, 16.12, 5.62], [0.69, 10.23, 6.25], [2.05, 12.49, 6.89], [0.71, 14.78, 7.52], [2.05, 8.87, 8.19], [0.7, 11.14, 8.81], [2.07, 13.42, 9.46], [0.7, 15.68, 10.13], [2.06, 9.75, 10.74], [0.72, 12.07, 11.33], [2.04, 14.3, 12.01], [0.7, 10.08, 13.01], [0.91, 17.31, 12.79], [0.66, 13.75, 14.19], [2.02, 11.51, 14.88], [0.66, 9.25, 15.52], [2.02, 15.14, 16.1], [0.65, 12.86, 16.76], [2.02, 10.62, 17.45], [0.66, 8.33, 18.08], [2.03, 14.23, 18.69], [0.65, 11.99, 19.34], [2.03, 9.72, 19.98], [0.67, 15.61, 20.64], [2.03, 13.36, 21.25], [0.67, 11.09, 21.9], [2.03, 8.82, 22.55], [3.4, 12.92, 2.41], [4.76, 15.19, 3.06], [3.41, 9.31, 3.69], [4.77, 11.57, 4.31], [3.41, 13.85, 4.98], [4.78, 16.13, 5.61], [3.42, 10.23, 6.26], [4.78, 12.48, 6.88], [3.42, 14.77, 7.52], [4.78, 8.88, 8.21], [3.43, 11.15, 8.82], [4.78, 13.41, 9.42], [3.42, 15.68, 10.11], [4.81, 9.84, 10.74], [3.45, 12.06, 11.35], [4.78, 14.2, 11.93], [3.41, 10.06, 13.01], [4.77, 16.06, 13.67], [3.36, 13.78, 14.19], [4.74, 11.52, 14.83], [3.38, 9.28, 15.55], [4.72, 15.13, 16.15], [3.38, 12.86, 16.75], [4.75, 10.61, 17.44], [3.39, 8.33, 18.08], [4.74, 14.24, 18.71], [3.39, 11.99, 19.34], [4.75, 9.72, 19.98], [3.39, 15.6, 20.65], [4.75, 13.36, 21.28], [3.39, 11.09, 21.9], [4.75, 8.83, 22.55], [-2.03, 12.1, 11.55]]}, "run_times": ["search for forms and paths on the learned potential PET-MAD, 13 runs (107 to 152 atoms): 2 to 3,888 s each on 8 vCPUs (AMD EPYC, Intel Xeon).", "search for forms and paths on the learned potential PET-MAD, 2 runs (151 to 153 atoms): 2,483 to 5,810 s each on 16 vCPUs (AMD EPYC).", "force constants on the learned potential PET-MAD, from which DFT's optimiser starts, 10 runs (151 to 152 atoms): 57 to 250 s each on 8 vCPUs (AMD EPYC, Intel Xeon).", "r²SCAN relaxations of forms, paths and saddles in the DFT code, 12 runs (151 to 152 atoms): 16 to 105 s each on one H100.", "r²SCAN single point, with a search for lower electronic states, in the DFT code, 19 runs (107 to 152 atoms): 42 to 59 s each on one H100.", "PBEsol stresses of the perfect crystal, for its lattice, in the DFT code (1 atoms): 5 s on 16 vCPUs (AMD EPYC).", "PBEsol single point, with a search for lower electronic states, in the DFT code, 6 runs (151 to 152 atoms): 22 to 35 s each on one H100.", "RPBE stresses of the perfect crystal, for its lattice, in the DFT code (1 atoms): 5 s on 16 vCPUs (AMD EPYC).", "RPBE single point, with a search for lower electronic states, in the DFT code, 6 runs (151 to 152 atoms): 24 to 27 s each on one H100.", "r²SCAN single point, with a search for lower electronic states, in the DFT code, 2 runs (108 to 152 atoms): 49 to 52 s each on one H200.", "PBEsol single point, with a search for lower electronic states, in the DFT code (152 atoms): 20 s on one H200.", "RPBE single point, with a search for lower electronic states, in the DFT code (152 atoms): 25 s on one H200.", "r²SCAN relaxations of forms, paths and saddles in the DFT code, 6 runs (107 to 108 atoms): 319 to 1,277 s each on 8 vCPUs (AMD EPYC 9755, Intel Xeon).", "PBEsol single point, with a search for lower electronic states, in the DFT code, 4 runs (107 to 108 atoms): 190 to 259 s each on 8 vCPUs (AMD EPYC, AMD EPYC 9755).", "RPBE single point, with a search for lower electronic states, in the DFT code, 4 runs (107 to 108 atoms): 258 to 408 s each on 8 vCPUs (AMD EPYC, AMD EPYC 9755)."]}